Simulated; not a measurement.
{"material": "amorphous SiO₂/largely crystalline HfO₂ with an oxide layer of 75% Sr and 25% Pr", "family": "dipole layers between amorphous silica and largely crystalline hafnia", "design": {"dopant": "Sr", "codopant": "Pr", "share": 25}, "added_cations_1e14_per_cm2": {"Pr": 1.81, "Sr": 5.44}, "method": "Learned potentials made this structure. NEP89 quenched the two films, and PET-MAD relaxed them, and then, with every mass set to 25 u, melted the middle of the stack at 5000 K, held it at 3200 K for 4.5 ps, cooled it to 1400 K in 9 ps and then to 100 K, and relaxed it. r²SCAN in our DFT code at 500 eV (PAW, Γ point, dipole correction) then relaxed it for up to 12 steps, towards 0.12 eV/Å. Atoms tagged 0 stayed where the potentials put them, and those tagged 2 moved as one body. The undoped stacks' and crystalline oxides' values were calculated beforehand in our DFT code, with the same PAW files. A threshold shift is the vacuum step of a blank, which is the same stack with a layer of HfO₂, less this stack's. The learned potential is poor for open 4f shells, so it melted La in place of Pr, and only the DFT relaxation tells the two apart. There Pr is trivalent, with its 4f electrons held in the core, so their levels are left out of the gap.", "check_against_measurements": "This method missed its check: for six elements, differences between mean shifts were 0.32 V off, where 0.25 was allowed and predicting no change gives 0.44. That supports a large change's direction, and not its size. The other quantities are unchecked. No measured shift was compared for Pr. Measured with Sr alone, in other stacks: the most negative of five caps of unknown dose (Kirsch et al., Applied Physics Letters, 2008), whose shifts were 0.25 to 0.6 V in size (Sivasubramani et al., VLSI Symposium 2007).", "limits": "There is no silicon channel, gate metal or fixed charge, and the layer was put at the interface by hand. The potentials have no explicit long-range electrostatics. PET-MAD's energies favour large dipoles more than r²SCAN's do, so it probably exaggerates differences between layers. The slab's free faces can set its gap. The melt's height is fixed by an assumed volume for each oxide, which the added thickness mostly repeats.", "note": "This is one small glass. Its step scatters from glass to glass by 0.6 to 1.2 V, depending on the layer, so only the mean of many is a prediction. A state's shares are as our DFT code divides it among the atoms, and another division would give other shares.", "caution": "Some of these results are doubtful; see the notes after them.", "zero_of_the_shifts": "The blank only adds HfO₂ to HfO₂, which should shift nothing, yet its vacuum step lies 0.26 ± 0.05 V from that of the stack with no layer, for an unknown cause. So the zero of these shifts is unsure by about that much, and those from the blank were mostly more negative than the measured ones.", "threshold_shift_of_all_cells_V": {"mean": -0.888, "standard_error": 0.077, "cells": 127, "mean_from_the_stack_with_no_layer": -0.621}, "r2SCAN": {"vacuum_step_hafnia_less_silica_eV": 0.431, "slab_gap_eV": 3.345, "highest_filled_state_shares": {"Si": 0.0, "O": 0.96, "Hf": 0.04, "Sr": 0.0, "Pr": 0.0}, "lowest_empty_state_shares": {"Si": 0.34, "O": 0.64, "Hf": 0.0, "Sr": 0.01, "Pr": 0.01}, "threshold_shift_V": -1.905, "largest_force_left_eV_per_angstrom": 0.087, "dopants": {"Pr": {"effective_coordination_number": 5.35, "oxygen_bond_angstrom": 2.397, "share_of_its_oxygens_on_Si": 0.75, "share_of_its_oxygens_on_Hf": 0.42}, "Sr": {"effective_coordination_number": 5.8, "oxygen_bond_angstrom": 2.537, "share_of_its_oxygens_on_Si": 0.37, "share_of_its_oxygens_on_Hf": 0.77}}, "Si_O_Si_bridges": 41, "oxygens_on_one_Si": 13, "O_O_bonds": 0}, "structure_from_the_learned_potentials": {"cell_angstrom": [10.5, 10.5, 29.0], "elements": "Si Si O O O O O Si O O Si O O O Si O O O Si O O Si Si O O O O Si O O O O Si O Si O Si O Si O O O O O Si O Si Si Si O O Si Si O O O O O O Si O O O O O Si O Si Si O Si O O O O Hf O Hf Hf Hf O O O O O O Hf Hf Hf O O O Hf Hf Hf O O O O O Hf O O O O Hf Hf O O Hf O Hf O O O Hf Hf O O O Hf Hf O O Hf O Hf Hf O Hf O Hf O O O O O O O O O O O O Sr O O O Sr Pr O O O Sr O O Sr O Sr Sr Pr", "tags": "00011101010000001100100100011011000111101101111110000000010110110001011022212212211211211212211211212222111122221212121212111122212211111111222211111111111111111", "positions_angstrom": [[7.484, 8.54, 6.148], [7.099, 0.85, 6.137], [1.597, 6.34, 5.806], [3.922, 3.387, 14.424], [5.141, 4.196, 12.137], [8.368, 9.431, 11.31], [4.735, 9.194, 8.815], [1.716, 7.829, 11.02], [6.748, 2.186, 5.271], [0.185, 8.447, 11.11], [2.865, 2.581, 6.274], [6.34, 3.605, 7.381], [8.898, 7.745, 6.195], [1.711, 3.65, 5.837], [1.023, 4.974, 6.448], [5.766, 0.5, 7.037], [5.92, 6.649, 11.767], [7.855, 4.745, 11.826], [5.43, 6.338, 5.912], [4.28, 2.982, 5.633], [7.495, 1.239, 12.026], [6.027, 9.98, 8.287], [9.657, 0.68, 7.967], [9.824, 2.994, 11.336], [5.428, 6.012, 7.527], [2.886, 7.628, 7.763], [1.308, 4.886, 8.05], [2.174, 10.369, 14.997], [2.372, 4.317, 12.582], [9.919, 5.189, 6.256], [6.736, 0.134, 9.602], [10.386, 5.201, 12.64], [6.574, 5.019, 8.164], [10.076, 2.051, 8.762], [5.82, 3.424, 5.84], [10.481, 0.594, 11.061], [7.019, 10.421, 11.22], [2.714, 8.902, 15.566], [1.029, 4.38, 13.579], [6.456, 7.503, 5.482], [4.267, 1.802, 10.299], [9.873, 5.16, 10.018], [7.07, 8.876, 7.697], [0.372, 2.999, 14.058], [6.303, 5.173, 11.359], [6.332, 4.837, 9.75], [9.429, 4.585, 11.471], [3.888, 4.47, 13.207], [9.768, 9.674, 10.573], [3.097, 2.569, 7.873], [2.08, 8.963, 5.677], [1.762, 10.338, 6.507], [2.645, 7.499, 6.158], [8.332, 1.097, 7.157], [2.472, 10.2, 7.951], [7.482, 9.965, 5.337], [10.321, 6.966, 8.207], [2.59, 8.884, 10.171], [4.007, 6.961, 5.469], [0.557, 5.849, 9.14], [2.319, 7.666, 12.463], [2.395, 1.121, 5.753], [9.588, 9.917, 8.991], [0.809, 10.185, 14.134], [0.201, 0.15, 6.837], [9.241, 6.435, 7.085], [7.943, 5.784, 7.777], [0.12, 2.048, 10.3], [3.154, 8.936, 8.685], [1.627, 6.463, 10.16], [3.088, 2.213, 9.425], [5.884, 4.93, 5.184], [5.589, 4.212, 21.799], [5.592, 7.712, 21.792], [8.117, 0.719, 21.993], [0.368, 7.637, 19.753], [8.114, 7.717, 21.99], [4.333, 0.712, 23.376], [5.593, 5.583, 18.297], [9.582, 4.214, 23.388], [2.863, 7.709, 21.983], [8.055, 8.873, 17.354], [2.023, 3.903, 17.31], [0.342, 0.725, 21.795], [8.35, 2.48, 20.303], [1.582, 5.973, 20.066], [4.334, 4.21, 23.382], [7.687, 7.857, 19.074], [7.498, 0.343, 16.321], [5.623, 2.464, 23.756], [7.026, 5.989, 20.037], [0.338, 4.212, 21.805], [9.583, 7.715, 23.377], [3.38, 5.001, 15.903], [8.414, 4.342, 19.566], [3.183, 2.458, 23.811], [7.698, 1.019, 18.168], [9.698, 3.828, 17.922], [0.374, 9.467, 23.739], [3.494, 9.892, 18.037], [1.751, 9.463, 22.272], [0.341, 7.711, 21.795], [2.867, 0.715, 21.986], [3.184, 9.46, 23.797], [9.378, 6.401, 19.168], [8.673, 0.544, 19.742], [2.38, 4.232, 19.394], [3.452, 0.542, 14.31], [8.433, 5.97, 23.81], [9.586, 0.716, 23.38], [5.594, 0.722, 21.797], [1.747, 2.462, 22.285], [0.881, 8.135, 17.817], [5.622, 9.463, 23.744], [3.722, 6.547, 17.045], [6.999, 5.965, 22.282], [0.248, 2.289, 17.125], [8.114, 4.216, 22.002], [1.413, 5.331, 14.864], [3.184, 5.965, 23.808], [7.632, 7.778, 15.739], [7.001, 9.467, 22.28], [1.914, 2.544, 20.122], [6.646, 1.807, 15.235], [1.534, 9.944, 18.183], [6.932, 3.988, 18.429], [4.332, 7.71, 23.372], [1.746, 5.96, 22.284], [8.436, 9.466, 23.808], [4.443, 8.523, 16.781], [0.373, 5.967, 23.756], [6.999, 2.466, 22.287], [7.053, 9.564, 20.141], [5.09, 4.328, 16.648], [5.672, 7.81, 15.207], [7.319, 6.356, 17.22], [4.234, 4.648, 19.359], [9.092, 6.657, 15.102], [9.421, 9.048, 19.686], [1.736, 9.311, 20.084], [8.435, 2.465, 23.816], [5.622, 5.964, 23.748], [0.375, 2.462, 23.759], [2.863, 4.211, 21.999], [0.324, 7.772, 13.887], [5.65, 10.117, 16.532], [5.537, 7.78, 18.5], [1.68, 2.451, 10.141], [4.509, 9.415, 20.144], [9.429, 1.11, 13.62], [4.029, 5.847, 14.05], [5.74, 9.807, 11.98], [0.024, 0.897, 18.516], [5.149, 1.599, 12.894], [1.714, 0.785, 16.404], [9.304, 1.715, 15.951], [0.004, 5.955, 16.914], [8.261, 9.62, 14.829], [4.406, 1.733, 16.344], [7.53, 3.892, 16.122], [4.66, 8.055, 13.077]]}, "structure_after_r2SCAN": {"cell_angstrom": [10.5, 10.5, 29.0], "elements": "Si Si O O O O O Si O O Si O O O Si O O O Si O O Si Si O O O O Si O O O O Si O Si O Si O Si O O O O O Si O Si Si Si O O Si Si O O O O O O Si O O O O O Si O Si Si O Si O O O O Hf O Hf Hf Hf O O O O O O Hf Hf Hf O O O Hf Hf Hf O O O O O Hf O O O O Hf Hf O O Hf O Hf O O O Hf Hf O O O Hf Hf O O Hf O Hf Hf O Hf O Hf O O O O O O O O O O O O Sr O O O Sr Pr O O O Sr O O Sr O Sr Sr Pr", "tags": "00011101010000001100100100011011000111101101111110000000010110110001011022212212211211211212211211212222111122221212121212111122212211111111222211111111111111111", "positions_angstrom": [[7.484, 8.54, 6.148], [7.099, 0.85, 6.137], [1.597, 6.34, 5.806], [3.891, 3.552, 14.33], [5.125, 4.29, 12.036], [8.343, 9.43, 11.249], [4.735, 9.194, 8.815], [1.687, 7.83, 10.994], [6.748, 2.186, 5.271], [0.165, 8.436, 11.053], [2.865, 2.581, 6.274], [6.34, 3.605, 7.381], [8.898, 7.745, 6.195], [1.711, 3.65, 5.837], [1.023, 4.974, 6.448], [5.766, 0.5, 7.037], [6.014, 6.725, 11.653], [7.855, 4.72, 11.791], [5.43, 6.338, 5.912], [4.28, 2.982, 5.633], [7.592, 1.317, 11.869], [6.027, 9.98, 8.287], [9.657, 0.68, 7.967], [9.893, 2.997, 11.355], [5.428, 6.012, 7.527], [2.886, 7.628, 7.763], [1.308, 4.886, 8.05], [2.242, 10.667, 14.716], [2.334, 4.427, 12.51], [9.919, 5.189, 6.256], [6.76, 0.183, 9.538], [10.345, 5.209, 12.633], [6.574, 5.019, 8.164], [10.076, 2.051, 8.762], [5.82, 3.424, 5.84], [10.481, 0.581, 11.017], [7.052, 10.483, 11.152], [2.707, 9.152, 15.235], [1.061, 4.578, 13.588], [6.456, 7.503, 5.482], [4.346, 1.892, 10.264], [9.87, 5.136, 9.993], [7.07, 8.876, 7.697], [0.492, 3.266, 14.353], [6.328, 5.222, 11.315], [6.341, 4.829, 9.727], [9.434, 4.586, 11.457], [3.871, 4.585, 13.096], [9.752, 9.666, 10.545], [3.097, 2.569, 7.873], [2.08, 8.963, 5.677], [1.762, 10.338, 6.507], [2.645, 7.499, 6.158], [8.332, 1.097, 7.157], [2.472, 10.2, 7.951], [7.482, 9.965, 5.337], [10.321, 6.966, 8.207], [2.579, 8.885, 10.158], [4.007, 6.961, 5.469], [0.552, 5.844, 9.138], [2.327, 7.699, 12.416], [2.395, 1.121, 5.753], [9.585, 9.903, 8.959], [0.898, 10.496, 13.817], [0.201, 0.15, 6.837], [9.241, 6.435, 7.085], [7.943, 5.784, 7.777], [0.144, 2.037, 10.291], [3.154, 8.936, 8.685], [1.631, 6.455, 10.144], [3.126, 2.245, 9.431], [5.884, 4.93, 5.184], [5.54, 4.556, 21.448], [5.543, 8.057, 21.441], [8.068, 1.063, 21.642], [0.365, 7.983, 19.411], [8.065, 8.061, 21.639], [4.284, 1.056, 23.025], [5.632, 5.894, 18.049], [9.534, 4.559, 23.037], [2.814, 8.054, 21.632], [8.067, 9.138, 17.052], [2.056, 4.178, 17.063], [0.293, 1.07, 21.444], [8.502, 2.829, 19.98], [1.557, 6.31, 19.713], [4.285, 4.555, 23.03], [7.678, 8.217, 18.814], [7.505, 0.6, 16.09], [5.574, 2.809, 23.405], [7.02, 6.343, 19.72], [0.289, 4.557, 21.454], [9.534, 8.06, 23.026], [3.425, 5.239, 15.757], [8.477, 4.68, 19.276], [3.134, 2.802, 23.46], [7.654, 1.327, 17.913], [9.706, 4.115, 17.568], [0.325, 9.811, 23.388], [3.469, 10.21, 17.696], [1.702, 9.807, 21.921], [0.292, 8.056, 21.443], [2.818, 1.06, 21.634], [3.135, 9.805, 23.446], [9.376, 6.728, 18.863], [8.737, 0.905, 19.432], [2.383, 4.537, 19.144], [3.548, 0.801, 14.089], [8.384, 6.315, 23.458], [9.537, 1.061, 23.028], [5.544, 1.067, 21.446], [1.698, 2.807, 21.934], [0.829, 8.497, 17.447], [5.573, 9.808, 23.392], [3.775, 6.84, 16.796], [6.95, 6.309, 21.93], [0.284, 2.645, 16.649], [8.065, 4.56, 21.651], [1.478, 5.682, 14.712], [3.135, 6.31, 23.456], [7.657, 8.032, 15.445], [6.952, 9.811, 21.929], [1.932, 2.824, 19.803], [6.617, 2.043, 14.983], [1.493, 10.299, 17.863], [6.964, 4.292, 18.21], [4.282, 8.054, 23.02], [1.697, 6.304, 21.933], [8.386, 9.81, 23.457], [4.453, 8.813, 16.508], [0.324, 6.312, 23.404], [6.95, 2.811, 21.936], [7.035, 9.907, 19.814], [5.132, 4.569, 16.449], [5.676, 8.106, 14.915], [7.289, 6.616, 16.871], [4.227, 4.953, 19.048], [9.153, 6.959, 14.845], [9.423, 9.392, 19.368], [1.714, 9.649, 19.741], [8.386, 2.809, 23.464], [5.573, 6.308, 23.397], [0.326, 2.806, 23.407], [2.814, 4.556, 21.648], [0.582, 8.086, 14.018], [5.662, 10.381, 16.29], [5.555, 8.116, 18.201], [1.709, 2.414, 10.141], [4.495, 9.775, 19.808], [9.436, 1.242, 13.476], [4.083, 5.992, 13.856], [5.752, 9.937, 11.895], [0.021, 1.254, 18.11], [5.291, 1.765, 12.828], [1.749, 1.076, 16.079], [9.221, 1.943, 15.69], [-0.003, 6.218, 16.69], [8.33, 9.917, 14.568], [4.407, 1.983, 16.229], [7.519, 4.107, 15.904], [4.654, 8.146, 12.872]]}, "notes_on_the_results": {"known_limit": "Where our DFT code holds a lanthanide's 4f shell in the core, it uses pslibrary's PAW files with an added f projector. That projector was set by agreement with VASP, so a repeat in VASP isn't wholly independent. "}, "run_times": ["melt and quench of 2 cells with the learned potential PET-MAD, 64 runs (161 atoms): 2,069 to 5,123 s each on 4 vCPUs (AMD EPYC, Intel Xeon).", "r²SCAN relaxation in our DFT code, 127 runs (161 atoms): 134 to 1,292 s each on 16 vCPUs (AMD EPYC, Intel Xeon).", "HSE06 single point in our DFT code, 4 runs (161 atoms): 418 to 782 s each on 16 vCPUs (AMD EPYC, Intel Xeon)."]}